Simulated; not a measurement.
{"formula": "ScVO3", "space_group": "Pnma", "property": "surface energy and band edges", "of": {"face": "(1 2 1)", "termination": "O, with 2 O at 0.20 Å beneath it as cut"}, "method": {"name": "r²SCAN+U (U = 1 eV on V) on a slab", "program": "dft"}, "notes": ["Those differ slightly, which adds to the error of any difference between the runs, and can by itself fail a check.", "The cut breaks 15.4 Sc–O (2.11 to 2.79 Å) and 10.3 V–O (1.97 to 2.09 Å) bonds per nm², for the two new faces together.", "In the slab, the orbitals that have a U started from the crystal's own filling. The free atoms were slightly shaken. The outer ions' other fillings weren't searched, and one may lie lower.", "The slab is bare and stoichiometric. A learned potential (PET-OMat) chose its cut and starting positions, from which r²SCAN+U relaxed it.", "The remaining notes are on the crystal's structure and ground state.", "In our tests on oxides, the gap in r²SCAN with a U missed measured ones by 0.5 eV on average, and was about as often too wide as too narrow.", "r²SCAN+U can choose the wrong magnetic order, or give one to a crystal that really has none."], "caution": "Some of these results are doubtful; see the notes after them.", "structure": {"cell": {"a": 5.336, "b": 7.692, "c": 5.035}, "sites": [["Sc", "4c", 0.0662, 0.25, 0.4787], ["V", "4a", 0, 0, 0], ["O", "4c", 0.43, 0.25, 0.6444], ["O", "8d", 0.1946, 0.5746, 0.6868]], "relaxed_in": "r²SCAN+U (U = 1 eV on V)", "starting_structure": "a calculated one from the Materials Project", "slab": {"atoms": 80, "thickness_A": 10.6, "surface_cell": {"a": 7.34, "b": 10.63, "gamma": 92.3}}}, "values": {"surface_energy_J_per_m2": null, "ionisation_energy_eV": null, "electron_affinity_eV": null}, "ground_state": {"method": "r²SCAN+U", "program": "dft", "energy_above_hull_meV_per_atom": 35, "magnetic_order": "antiferromagnetic"}, "notes_on_the_results": {"notes": ["The slab, or the cell that it's set against, may not have kept the crystal's state of spins and orbitals. So its figures are unreliable, and none is given as a value."], "on_the_method": {"known_error": "None applies, since it gives no value."}}, "run_times": {"this_property": ["The learned potential PET-OMat, first guess at the structure, which DFT may not use (20 atoms): 9 s on 4 vCPUs (Intel Xeon).", "The learned potential PET-OMat, screening and relaxations of candidate slabs, 5 runs: from 96 s (at most 96 atoms, 1 face) to 6.2 min (at most 200 atoms, 3 faces) on 16 vCPUs (AMD EPYC), summing to 16 min.", "r²SCAN+U relaxation in a fixed cell, 4 runs (spin-polarised): from 33 s (20 atoms, 60 k-points, 5 steps) to 5.7 min (80 atoms, 6 k-points, cell with vacuum, 8 steps) on 16 vCPUs (AMD EPYC), summing to 9.4 min.", "r²SCAN+U single point, 3 runs (20 atoms, spin-polarised): from 30 s to 65 s (both of those: 60 k-points) on 4 vCPUs (AMD EPYC), summing to 2.2 min.", "r²SCAN+U single point, 3 runs (spin-polarised): from 37 s (40 atoms, 12 k-points, cell with vacuum) to 90 s (80 atoms, 6 k-points, cell with vacuum) on 16 vCPUs (AMD EPYC), summing to 3.2 min.", "r²SCAN+U single point (60 atoms, 16 k-points, spin-polarised, cell with vacuum): 8.2 min on 16 vCPUs (AMD EPYC).", "r²SCAN+U single point (60 atoms, 121 k-points, spin-polarised, cell with vacuum): 42 min on 32 vCPUs (AMD EPYC).", "r²SCAN+U relaxation in a fixed cell, 5 runs (spin-polarised): from 35 s (20 atoms, 60 k-points, 5 steps) to 4.2 min (80 atoms, 9 k-points, cell with vacuum, 7 steps) on 16 vCPUs (AMD EPYC), summing to 15 min.", "r²SCAN+U single point (20 atoms, 60 k-points, spin-polarised): 20 s on 4 vCPUs (AMD EPYC).", "r²SCAN+U single point, 6 runs (spin-polarised, cell with vacuum): from 42 s (60 atoms, 6 k-points) to 2.3 min (80 atoms, 12 k-points) on 16 vCPUs (AMD EPYC), summing to 8.7 min.", "r²SCAN+U single point with band energies, 2 runs (80 atoms, 12 k-points, bands at 29 k-points, spin-polarised, cell with vacuum): 4.7 to 5.0 min each on 16 vCPUs (AMD EPYC).", "HSE06 single point with band energies (20 atoms, 32 k-points, bands at 6 k-points, spin-polarised): 58 s on 16 vCPUs (AMD EPYC).", "r²SCAN+U single point with band energies (20 atoms, 32 k-points, bands at 1 k-point, spin-polarised): 33 s on 4 vCPUs (AMD EPYC).", "HSE06 single point, with its SCF unconverged, 2 runs (60 atoms, 6 k-points, spin-polarised, cell with vacuum): 8.7 to 9.1 min each on 16 vCPUs (AMD EPYC).", "HSE06 single point, 2 runs (60 atoms, 6 k-points, spin-polarised, cell with vacuum): 94 to 99 min each on 16 vCPUs (AMD EPYC).", "Together these used 98 vCPU-hours.", "These runs were for 5 cuts of its faces together."]}}